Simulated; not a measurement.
{"formula": "TlMnNpS4", "space_group": "P2_1/m", "property": "Bader charges", "method": {"name": "r²SCAN, with Bader's analysis of the density", "program": "our DFT code", "known_error": "In our tests on over 100 crystals, our DFT code's and VASP's mean charges of an element differed by 0.01 e in the median, and by about 0.3 e at most, in perchlorates, where our DFT code's match a calculation with all the electrons."}, "notes": ["Sites are numbered by element in the order of the structure's list, and are given only where an element's atoms differ by 0.05 e or more.", "A Bader charge is not an oxidation state: in a salt it's usually smaller, and in an alloy it also counts how the atoms share the space.", "Our own script averages the atoms' charges, and gives any maximum of the density on a bond between two like atoms of a non-metal or metalloid to those atoms.", "Electrons between the atoms, as in an electride, count as an atom's unless the density has a maximum there.", "The values leave out spin–orbit coupling.", "The remaining notes are on the crystal's structure and ground state.", "A partly filled 5f shell has several states in r²SCAN, and a calculation can end in one that is up to 0.1 eV per atom above the lowest, with another gap and another ranking of the magnetic orders.", "The ground state's moments on neptunium are the spins alone, without the orbital moments that spin–orbit coupling brings. The real moments on neptunium, and their order, may be quite different, or they may vanish.", "r²SCAN puts the filled 5f levels of neptunium too high and the empty ones too low, which can close a gap, and then makes its magnetic order unreliable.", "r²SCAN can give a metal moments that are too large, or that the real one lacks, and can choose the wrong order."], "caution": "The crystal's structure or ground state is in some doubt; see the notes after the results.", "values": {"mean_charges_e": {"Tl": 0.7, "Mn": 1.18, "Np": 1.97, "S": -0.96}, "charges_of_unlike_sites_e": {"S1": -1.0, "S2": -1.02, "S3": -0.92}, "mean_basin_volumes_Å3": {"Tl": 31.2, "Mn": 11.2, "Np": 19.4, "S": 27.2}}, "structure": {"cell": {"a": 6.499, "b": 6.242, "c": 8.928, "beta": 109.41}, "sites": [["Tl", "2e", 0.2153, 0.25, 0.4384], ["Mn", "2e", 0.7213, 0.25, 0.8201], ["Np", "2e", 0.2641, 0.25, 0.9486], ["S", "2e", 0.9314, 0.25, 0.6655], ["S", "2e", 0.931, 0.25, 0.0763], ["S", "4f", 0.4772, 0.5085, 0.7902]], "relaxed_in": "r²SCAN", "starting_structure": "a calculated one from the Alexandria database"}, "ground_state": {"method": "r²SCAN", "program": "our DFT code", "energy_above_hull_meV_per_atom": 99, "magnetic_order": "ferromagnetic", "kind_of_order_is_decided_in_this_method": false}, "notes_on_the_results": {"notes": ["The remaining notes are on the crystal's structure and ground state.", "The magnetic order is undecided, since the lowest states are too close to rank with confidence.", "The ground state's bands, in r²SCAN, touch or overlap only slightly, and that functional can close a real gap."]}, "run_times": {"this_property": ["Our DFT code, r²SCAN single point with Bader charges (14 atoms, 280 k-points, spin-polarised): 1.9 min on 16 vCPUs (Intel Xeon)."]}}